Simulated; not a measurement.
{"formula": "BaCuInF7", "space_group": "C2/c", "property": "refractive index and optical absorption", "method": {"name": "r²SCAN by independent particles, moved to HSE06's gap, without excitons, local fields, phonons or spin–orbit coupling", "program": "dft", "known_error": "We have no test on magnets, and in our tests on 54 other crystals with direct gaps over 1.2 eV, it missed the refractive index measured below the gap by 3% on average."}, "notes": ["Spin–orbit coupling, which is left out, may change the gap and this spectrum.", "The onsets share the error of HSE06's gap. In our tests on 44 magnetic insulators of 3d metals, HSE06 missed the measured gap, mostly an edge of absorption, by 0.7 eV on average, and was usually too wide.", "The remaining notes are on the crystal's structure and ground state.", "r²SCAN can choose the wrong magnetic order, or give one to a crystal that really has none."], "caution": "Some of these results are doubtful; see the notes after them.", "structure": {"cell": {"a": 9.583, "b": 9.581, "c": 7.747, "beta": 126.76}, "sites": [["Ba", "4e", 0, 0.3882, 0.25], ["Cu", "4c", 0.25, 0.25, 0], ["In", "4a", 0, 0, 0], ["F", "4e", 0, 0.9019, 0.25], ["F", "8f", 0.116, 0.3848, 0.0101], ["F", "8f", 0.1428, 0.1532, 0.4962], ["F", "8f", 0.2255, 0.1233, 0.1797]], "relaxed_in": "r²SCAN", "starting_structure": "a calculated one from the Materials Project"}, "values": {"refractive_index_at_long_wavelengths": 1.5, "electronic_permittivity": 2.24, "refractive_index_at_589_nm": 1.5, "refractive_index_at_589_nm_by_polarisation": {"at 51° from c": 1.48, "along b": 1.52, "at 14° from a": 1.52}, "birefringence_at_long_wavelengths": 0.042, "birefringence_at_589_nm": 0.044, "abbe_number": 93, "onset_of_direct_absorption_at_1_per_μm_eV": 5.81, "onset_above_band_gap_eV": 0.39, "onset_of_direct_absorption_at_10_per_μm_eV": 7.63, "direct_absorption_at_589_nm_per_μm": 0, "efficiency_of_an_ideal_solar_cell_0.5_μm_thick_by_direct_absorption_percent": 0.0}, "ground_state": {"method": "r²SCAN", "program": "dft", "energy_above_hull_meV_per_atom": 9, "magnetic_order": "antiferromagnetic", "kind_of_order_is_decided_in_this_method": false}, "notes_on_the_results": {"notes": ["Every transition is moved up by 3.21 eV, which makes the least direct gap 5.42 eV, as in HSE06. That is also its band gap.", "The transition across r²SCAN's least direct gap is forbidden or nearly so: its Kane energy 2|p|²/m is under 0.01 eV. No transition at that point up to 3.0 eV higher has a mean Kane energy of 1 eV.", "Direct absorption that is under 1 per μm, but can still matter in a thick piece, begins at the least direct gap of 5.42 eV.", "The polarisations' onsets lie close together: their spread, from where one reaches 1 per μm to where all do, is 0.04 eV.", "Up to 12 eV, the mean ε₂, smoothed, has a peak of 0.92 at 9.0 eV.", "The shift exceeds the gap that it corrects, so the strength of the absorption near the edge is uncertain. Where that absorption is strong, the index is uncertain too, even at long wavelengths. In a magnet one shift for all transitions is crude, and those within an ion's own shell, which colour many such crystals, are missing.", "The remaining notes are on the crystal's structure and ground state.", "The magnetic order is undecided, since the lowest states are too close to rank with confidence.", "The gap depends on the order: in r²SCAN and on the same k-points, another state, with a net moment of 1.0 μB per formula unit, has a gap that is 0.13 eV narrower.", "Without a U, the gap in r²SCAN of a compound with moments on an open d shell can be several times too narrow."]}, "run_times": {"this_property": ["HSE06 single point with band energies (40 atoms, 20 k-points, bands at 6 k-points, spin-polarised): 88 s on 32 vCPUs (AMD EPYC).", "r²SCAN single point with independent-particle optics, 2 runs (40 atoms, 64 k-points, spin-polarised): 85 s (1 k-point for the optics, 77 empty bands) and 46 min (141 empty bands) on 16 vCPUs (AMD EPYC).", "Together these used 13 vCPU-hours."]}}